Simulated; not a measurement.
{"formula": "LuPtBi", "space_group": "F-43m", "property": "relaxed structure and ground state", "method": {"name": "r²SCAN", "program": "dft", "spin_orbit_shift_from": {"band gap": "r²SCAN+SOC", "formation energy": "r²SCAN+SOC"}, "in_general": "The crystal is relaxed with density functional theory in a plane-wave PAW code, using r²SCAN, a meta-GGA functional, with spin. DFT starts from a learned potential's guess (PET-MAD or PET-OMat) where that lies near the starting structure, and from the starting structure too where the guess goes far. A few collinear magnetic orders are tried wherever a moment survives, and the relaxation keeps the starting symmetry unless such an order lowers it. All this is at 0 K, for perfectly ordered crystals, without zero-point energy, spin–orbit coupling, a Hubbard U or long-range dispersion forces."}, "values": {"volume_Å3_per_atom": 24.19, "density_g_per_cm3": 13.25, "formation_energy_eV_per_atom": -1.097, "cohesive_energy_eV_per_atom": 5.19, "band_gap_eV": 0.0, "formation_energy_with_spin_orbit_eV_per_atom": -1.04, "band_gap_with_spin_orbit_eV": 0.0, "magnetic_order": "none"}, "structure": {"cell": {"a": 6.621}, "sites": [["Lu", "4a", 0, 0, 0], ["Pt", "4c", 0.25, 0.25, 0.25], ["Bi", "4b", 0.5, 0.5, 0.5]], "relaxed_in": "r²SCAN", "starting_structure": "a calculated one from the Materials Project", "before_relaxation": {"space_group": "F-43m", "cell": {"a": 6.612}, "sites": [["Lu", "4a", 0, 0, 0], ["Pt", "4c", 0.25, 0.25, 0.25], ["Bi", "4b", 0.5, 0.5, 0.5]]}}, "notes_on_the_results": {"notes": ["Relaxed LuPtBi: space group F-43m, 3 atoms in the primitive cell, 24.19 Å³ per atom, 13.25 g/cm³", "Neighbours: Lu has 4 Pt at 2.87 Å and 6 Bi at 3.31 Å. Pt has 4 Lu at 2.87 Å and 4 Bi at 2.87 Å. Bi has 4 Pt at 2.87 Å and 6 Lu at 3.31 Å.", "Formation energy: −1.097 eV per atom, from hcp Lu (space group P6_3/mmc, ferromagnetic in r²SCAN, unlike the real metal; the moments lower it by about 25 meV per atom), fcc Pt (space group Fm-3m) and rhombohedral Bi (space group R-3m).", "Magnetism: no moments. No lower state came from starting with parallel spins.", "Band gap (r²SCAN): none, as the valence and conduction bands overlap, by at least 0.08 eV. The density of states at the Fermi level, averaged over about 0.1 eV, is 0.03 per eV per atom.", "Band gap in r²SCAN, with spin–orbit coupling: none, as the valence and conduction bands overlap by at least 0.23 eV. Without it there is none, as they overlap by at least 0.08 eV. The two overlaps come from different k-points, so a change in them needn't all be the coupling's. The coupling hardly changes the density of states at the Fermi level, though the value then rounds to 0.04.", "In r²SCAN the coupling raises the formation energy by 0.057 eV per atom, to −1.040."]}, "run_times": {"this_calculation": ["r²SCAN single point, 4 runs (3 atoms): from 4 s (432 k-points, light settings) to 9 s (432 k-points, spin-polarised, light settings) on 4 vCPUs (AMD EPYC), summing to 26 s.", "r²SCAN relaxation, 2 runs (3 atoms): 6 s (8×8×8 k-mesh, 4 steps) and 13 s (14×14×14 k-mesh, 3 steps) on 4 vCPUs (AMD EPYC).", "r²SCAN single point with band energies, 4 runs (3 atoms, 9×9×9 k-mesh): from 5 s (bands at 9 k-points) to 16 s (bands at 333 k-points) on 4 vCPUs (AMD EPYC), summing to 36 s.", "r²SCAN single point with density of states (3 atoms, 12×12×12 k-mesh): 9 s on 4 vCPUs (AMD EPYC).", "r²SCAN+SOC single point with density of states (3 atoms, 12×12×12 k-mesh): 19 s on 4 vCPUs (AMD EPYC).", "r²SCAN+SOC single point with band energies (3 atoms, 12×12×12 k-mesh, bands at 10 k-points): 16 s on 4 vCPUs (AMD EPYC).", "Together these used 8.3 vCPU-minutes."]}}